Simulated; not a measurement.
{"material": "amorphous Fe₃₇Ni₃₆B₁₂Si₁₀Cr₅", "nominal_atomic_percent": {"B": 12.0, "Cr": 5.0, "Fe": 37.0, "Ni": 36.0, "Si": 10.0}, "how_its_cells_were_made": "The learned potential PET-OMat-S 1.0 cooled 6 melts of about 100 atoms (starting temperature 2600 to 3000 K) at 72 to 82 K/ps, with its pressure corrected to DFT's, to 45% of their starting temperature, and then to 300 K in a few ps. VASP, in r²SCAN at one k-point, with collinear spin from a ferromagnetic start, then relaxed each glass's atoms and volume at 0 K. So fast a quench leaves more disorder than a real glass has, and the composition may really crystallise or unmix.", "cell": "Number 2 of 5. One cell's values scatter about the glass's.", "atoms_in_the_cell": {"B": 12, "Cr": 5, "Fe": 37, "Ni": 36, "Si": 10}, "structure": {"method": "A learned potential's quench, relaxed in r²SCAN by VASP.", "cubic_cell_side_angstrom": 10.251, "positions_angstrom": {"B": [[2.61, 5.1, 1.75], [5.84, 4.2, 4.1], [9.89, 1.27, 9.18], [6.3, 1.1, 9.0], [9.83, 8.41, 2.6], [1.24, 10.2, 6.06], [1.42, 8.19, 3.28], [9.3, 10.18, 10.2], [3.64, 7.38, 5.35], [0.1, 0.37, 7.6], [7.31, 7.72, 0.73], [3.75, 1.97, 3.65]], "Cr": [[2.48, 6.21, 3.88], [0.54, 4.22, 1.54], [3.76, 6.88, 1.07], [4.89, 7.63, 3.46], [8.1, 0.57, 7.89]], "Fe": [[2.07, 1.63, 5.03], [8.66, 5.56, 2.03], [0.58, 9.95, 3.99], [3.02, 8.82, 1.92], [7.13, 4.9, 6.06], [7.6, 2.34, 5.93], [9.54, 9.03, 6.29], [8.07, 1.74, 10.1], [5.57, 1.99, 7.18], [0.92, 6.66, 8.02], [4.46, 0.16, 2.82], [9.55, 3.72, 5.71], [3.62, 3.86, 8.81], [7.31, 9.47, 9.88], [1.64, 1.91, 8.49], [1.64, 7.91, 5.68], [5.53, 7.77, 9.5], [7.1, 7.69, 5.15], [9.2, 4.97, 8.07], [2.35, 3.5, 3.02], [0.86, 9.52, 1.57], [8.72, 2.93, 1.81], [2.96, 5.74, 6.63], [2.92, 9.39, 4.41], [7.31, 3.43, 8.07], [8.67, 6.8, 6.74], [7.06, 0.04, 5.75], [0.33, 1.6, 0.97], [9.31, 8.09, 0.65], [1.53, 7.75, 10.0], [7.93, 3.74, 3.9], [5.24, 0.32, 0.44], [4.02, 1.41, 8.95], [0.16, 2.43, 3.6], [10.01, 3.42, 9.72], [3.22, 2.75, 6.85], [1.86, 5.31, 10.0]], "Ni": [[9.98, 7.5, 4.3], [3.61, 6.42, 8.83], [4.27, 4.56, 0.61], [9.79, 1.11, 5.72], [0.27, 4.95, 3.68], [6.25, 6.11, 1.11], [4.02, 3.58, 4.83], [5.79, 5.18, 9.09], [9.56, 2.48, 7.63], [8.23, 1.37, 3.81], [5.48, 9.79, 8.0], [4.94, 5.82, 5.16], [5.84, 2.18, 3.94], [6.49, 9.78, 3.51], [1.46, 9.0, 7.7], [3.47, 9.1, 9.52], [9.84, 5.94, 10.15], [5.0, 8.85, 5.69], [8.67, 0.0, 1.87], [1.26, 4.15, 7.63], [5.7, 6.92, 7.22], [0.48, 5.82, 5.92], [3.21, 0.21, 6.9], [6.39, 3.82, 1.98], [2.4, 2.96, 0.46], [4.4, 5.06, 2.87], [9.45, 8.58, 8.61], [5.7, 8.55, 1.48], [1.01, 6.75, 1.9], [4.35, 2.38, 1.78], [7.73, 6.79, 9.18], [7.85, 7.81, 2.68], [2.17, 1.09, 2.67], [0.98, 10.09, 9.57], [6.68, 5.86, 3.51], [5.8, 2.83, 10.0]], "Si": [[8.67, 5.81, 4.57], [3.62, 8.17, 7.41], [1.73, 4.01, 5.29], [4.66, 0.84, 5.32], [7.72, 4.48, 0.0], [8.61, 9.42, 4.16], [5.06, 4.46, 7.05], [6.71, 1.43, 1.95], [7.33, 8.54, 7.56], [2.76, 0.67, 0.56]]}}, "density": {"method": "The volume that VASP's r²SCAN gave after the learned potential's quench.", "known_error": "Against 31 measured amorphous metals it was 3% high on average, and its root-mean-square error in a change was 9%.", "g_per_cm3": 7.48}}